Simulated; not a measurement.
{"series": "A metal's adatom takes a ligand from the terrace and desorbs (the element that it takes: F; the atoms of that element that it already has: 1; its other ligands, which are O atoms: 0; the atoms of that element on the cell's terrace: 1)", "what_changes": "the metal and its face", "about": "These values are gathered from the members' own records, and the series may have further members that aren't given here. A pair of members is compared in the methods that have both. The methods disagree on it if two put it in opposite orders, each by more than any stated margin, and it's otherwise too close to tell if one is within that margin. Signs are counted likewise. A percentage is null where the mean size is within the margin. Agreement between methods doesn't show that they're right.", "quantities": [{"quantity": "the barrier to the ligand's uptake, from the lowest earlier minimum, in eV", "methods_and_checks": [{"for": ["Al on Al(111)", "Al on RuAl(110)", "Au on Au(111)", "Cu on Cu(100)", "Cu on Cu(111)", "Ir on Ir(111)", "Mo on Mo(110)", "Nb on Nb(110)", "Ni on NiAl(110)", "Pt on Pt(111)", "Re on Re(0001)", "Ru on Ru(0001)", "Ru on RuAl(110)", "Ta on Ta(110)", "W on W(110)"], "about": "Plane-wave PAW DFT on slabs in the DFT code, with no zero-point terms. A learned potential proposed the structures, r²SCAN+rVV10 converged them, and any other method is a single point on those. This sort of step hasn't been checked against measurements. In a related check of 14 measured bonds of H, O, Cl and I atoms to metals, r²SCAN+rVV10 overbound by a mean 12% (28% in the four with a halogen), where RPBE erred by 5%. RPBE has no dispersion term, so can put a state that dispersion binds, as it does a large adsorbed molecule, far too high. The methods' agreement is therefore also counted without it. Each member's path starts from just one arrangement. So a difference of several tenths of an eV, or as much as a barrier itself, may only reflect the side from which the ligand comes, or a missed path."}, {"for": ["Co on Co(0001)", "Pd on Pd(111)", "Rh on Rh(111)", "Ru on Ru(10-10)", "Ti on Ti(0001)"], "about": "Plane-wave PAW DFT on slabs in the DFT code, with no zero-point terms. A learned potential proposed the structures, r²SCAN+rVV10 converged them, and any other method is a single point on those. This sort of step hasn't been checked against measurements. In a related check of 14 measured bonds of H, O, Cl and I atoms to metals, r²SCAN+rVV10 overbound by a mean 12% (28% in the four with a halogen), where RPBE erred by 5%. The methods' agreement is therefore also counted without them. Each member's path starts from just one arrangement. So a difference of several tenths of an eV, or as much as a barrier itself, may only reflect the side from which the ligand comes, or a missed path."}], "members": [{"member": "Al on Al(111)", "note": "Its own record lists a doubt. Its saddle is very loose, or another motion's. It counts from a form of the surface 0.14 eV below the prepared one. The barrier's saddle is that of the approach across the terrace, with the new bond's atoms still 3.6 Å apart. The barrier counts from before a move of 2.8 Å to the path's start, whose own saddle wasn't located. ", "r²SCAN+rVV10": 0.06, "rev-vdW-DF2": 0.04, "RPBE": 0.06}, {"member": "Al on RuAl(110)", "note": "Its own record lists a doubt.", "r²SCAN+rVV10": 0.09, "rev-vdW-DF2": 0.0, "RPBE": -0.04}, {"member": "Au on Au(111)", "note": "Its own record lists a doubt. The barrier counts from before a move of 2.9 Å to the path's start, whose own saddle wasn't located. ", "r²SCAN+rVV10": 0.36, "rev-vdW-DF2": 0.3, "RPBE": 0.31}, {"member": "Co on Co(0001)", "note": "Its own record lists a doubt. It counts from a form of the surface 0.19 eV below the prepared one. Its path ends 0.17 eV above the lowest adsorbed product found.", "r²SCAN+rVV10": 0.48, "rev-vdW-DF2": 0.4, "RPBE": 0.4}, {"member": "Cu on Cu(100)", "note": "Its own record lists a doubt. The barrier counts from before a move of 2.5 Å to the path's start, whose own saddle wasn't located.", "r²SCAN+rVV10": 0.25, "rev-vdW-DF2": 0.21, "RPBE": 0.19}, {"member": "Cu on Cu(111)", "note": "Its own record lists a doubt. The barrier counts from before a move of 2.5 Å to the path's start, whose own saddle wasn't located. ", "r²SCAN+rVV10": 0.26, "rev-vdW-DF2": 0.22, "RPBE": 0.21}, {"member": "Ir on Ir(111)", "note": "Its own record lists a doubt.", "r²SCAN+rVV10": 0.54, "rev-vdW-DF2": 0.49, "RPBE": 0.45}, {"member": "Mo on Mo(110)", "note": "Its own record lists a doubt. The barrier counts from before a move of 5.3 Å to the path's start, whose own saddle wasn't located. Its path ends 0.69 eV above the lowest adsorbed product found. ", "r²SCAN+rVV10": 0.76, "rev-vdW-DF2": 0.71, "RPBE": 0.72}, {"member": "Nb on Nb(110)", "note": "Its own record lists a doubt. The barrier counts from before a move of 3.9 Å to the path's start, whose own saddle wasn't located. ", "r²SCAN+rVV10": 0.49, "rev-vdW-DF2": 0.41, "RPBE": 0.39}, {"member": "Ni on NiAl(110)", "note": "Its own record lists a doubt. The barrier's saddle is that of a move before the uptake, with the new bond's atoms still 2.8 Å apart. Its path ends 0.30 eV above the lowest adsorbed product found.", "r²SCAN+rVV10": 0.01, "rev-vdW-DF2": 0.2}, {"member": "Pd on Pd(111)", "note": "Its own record lists a doubt. The barrier's saddle is that of the approach across the terrace, with the new bond's atoms still 2.9 Å apart.", "r²SCAN+rVV10": 0.01, "rev-vdW-DF2": 0.0, "RPBE": -0.01}, {"member": "Pt on Pt(111)", "note": "Its own record lists a doubt. Its path ends 0.40 eV above the lowest adsorbed product found.", "r²SCAN+rVV10": 0.28, "RPBE": 0.19}, {"member": "Re on Re(0001)", "note": "Its own record lists a doubt. The barrier counts from before a move of 1.3 Å to the path's start, whose own saddle wasn't located. ", "r²SCAN+rVV10": 0.72, "rev-vdW-DF2": 0.58, "RPBE": 0.51}, {"member": "Rh on Rh(111)", "note": "Its own record lists a doubt. The barrier counts from before a move of 2.7 Å to the path's start, whose own saddle wasn't located. ", "r²SCAN+rVV10": 0.2, "RPBE": 0.1}, {"member": "Ru on Ru(0001)", "note": "Its own record lists a doubt. The barrier counts from before a move of 1.6 Å to the path's start, whose own saddle wasn't located.", "r²SCAN+rVV10": 0.55, "rev-vdW-DF2": 0.53, "RPBE": 0.53}, {"member": "Ru on Ru(10-10)", "note": "Its own record lists a doubt. The barrier counts from before a move of 2.6 Å to the path's start, whose own saddle wasn't located. ", "r²SCAN+rVV10": 0.56, "rev-vdW-DF2": 0.64, "RPBE": 0.7}, {"member": "Ru on RuAl(110)", "note": "Its own record lists a doubt. Its path ends 0.92 eV above the lowest adsorbed product found.", "r²SCAN+rVV10": 1.05, "rev-vdW-DF2": 0.96, "RPBE": 0.74}, {"member": "Ta on Ta(110)", "note": "Its own record lists a doubt. The barrier counts from before a move of 2.4 Å to the path's start, whose own saddle wasn't located. ", "r²SCAN+rVV10": 0.71, "rev-vdW-DF2": 0.56, "RPBE": 0.63}, {"member": "Ti on Ti(0001)", "note": "Its own record lists a doubt.", "r²SCAN+rVV10": 0.52, "RPBE": 0.3}, {"member": "W on W(110)", "rev-vdW-DF2": 0.49, "RPBE": 0.41}]}, {"quantity": "the reaction energy of the ligand's uptake, to the lowest adsorbed product found, in eV", "methods_and_checks": [{"for": ["Al on Al(111)", "Al on RuAl(110)", "Au on Au(111)", "Cu on Cu(100)", "Cu on Cu(111)", "Ir on Ir(111)", "Mo on Mo(110)", "Nb on Nb(110)", "Ni on NiAl(110)", "Pt on Pt(111)", "Re on Re(0001)", "Ru on Ru(0001)", "Ru on RuAl(110)", "Ta on Ta(110)", "W on W(110)"], "about": "Plane-wave PAW DFT on slabs in the DFT code, with no zero-point terms. A learned potential proposed the structures, r²SCAN+rVV10 converged them, and any other method is a single point on those. This sort of step hasn't been checked against measurements. In a related check of 14 measured bonds of H, O, Cl and I atoms to metals, r²SCAN+rVV10 overbound by a mean 12% (28% in the four with a halogen), where RPBE erred by 5%. RPBE has no dispersion term, so can put a state that dispersion binds, as it does a large adsorbed molecule, far too high. The methods' agreement is therefore also counted without it."}, {"for": ["Co on Co(0001)", "Pd on Pd(111)", "Rh on Rh(111)", "Ru on Ru(10-10)", "Ti on Ti(0001)"], "about": "Plane-wave PAW DFT on slabs in the DFT code, with no zero-point terms. A learned potential proposed the structures, r²SCAN+rVV10 converged them, and any other method is a single point on those. This sort of step hasn't been checked against measurements. In a related check of 14 measured bonds of H, O, Cl and I atoms to metals, r²SCAN+rVV10 overbound by a mean 12% (28% in the four with a halogen), where RPBE erred by 5%. The methods' agreement is therefore also counted without them."}], "members": [{"member": "Al on Al(111)", "note": "Its own record lists a doubt. It counts from a form of the surface 0.14 eV below the prepared one.", "rev-vdW-DF2": -0.49, "RPBE": -0.41}, {"member": "Al on RuAl(110)", "note": "Its own record lists a doubt.", "r²SCAN+rVV10": -0.34, "rev-vdW-DF2": -0.46, "RPBE": -0.53}, {"member": "Au on Au(111)", "note": "Its own record lists a doubt.", "r²SCAN+rVV10": -0.39, "rev-vdW-DF2": -0.41, "RPBE": -0.41}, {"member": "Co on Co(0001)", "note": "Its own record lists a doubt. It counts from a form of the surface 0.19 eV below the prepared one.", "r²SCAN+rVV10": 0.29, "rev-vdW-DF2": -0.04, "RPBE": 0.09}, {"member": "Cu on Cu(100)", "note": "Its own record lists a doubt.", "r²SCAN+rVV10": -0.12, "rev-vdW-DF2": -0.18, "RPBE": -0.26}, {"member": "Cu on Cu(111)", "note": "Its own record lists a doubt.", "r²SCAN+rVV10": -0.32, "rev-vdW-DF2": -0.37, "RPBE": -0.44}, {"member": "Ir on Ir(111)", "note": "Its own record lists a doubt.", "r²SCAN+rVV10": 0.38, "rev-vdW-DF2": 0.32, "RPBE": 0.19}, {"member": "Mo on Mo(110)", "note": "Its own record lists a doubt.", "r²SCAN+rVV10": -0.16, "rev-vdW-DF2": -0.22, "RPBE": -0.07}, {"member": "Nb on Nb(110)", "note": "Its own record lists a doubt.", "r²SCAN+rVV10": -0.25, "rev-vdW-DF2": -0.41, "RPBE": -0.48}, {"member": "Ni on NiAl(110)", "note": "Its own record lists a doubt.", "r²SCAN+rVV10": -0.4, "rev-vdW-DF2": -0.08, "RPBE": -0.07}, {"member": "Pd on Pd(111)", "note": "Its own record lists a doubt.", "r²SCAN+rVV10": -0.7, "rev-vdW-DF2": -0.79, "RPBE": -0.82}, {"member": "Pt on Pt(111)", "note": "Its own record lists a doubt. r²SCAN+rVV10 chose that product, and in RPBE the path's end is lower.", "r²SCAN+rVV10": -0.13, "rev-vdW-DF2": 0.01}, {"member": "Re on Re(0001)", "note": "Its own record lists a doubt.", "r²SCAN+rVV10": -0.02, "rev-vdW-DF2": -0.13, "RPBE": -0.22}, {"member": "Rh on Rh(111)", "note": "Its own record lists a doubt.", "r²SCAN+rVV10": -0.37, "rev-vdW-DF2": -0.24}, {"member": "Ru on Ru(0001)", "note": "Its own record lists a doubt. r²SCAN+rVV10 chose that product, and in rev-vdW-DF2 and RPBE the path's end is lower.", "r²SCAN+rVV10": 0.29}, {"member": "Ru on Ru(10-10)", "note": "Its own record lists a doubt.", "r²SCAN+rVV10": 0.34, "rev-vdW-DF2": 0.46, "RPBE": 0.66}, {"member": "Ru on RuAl(110)", "note": "Its own record lists a doubt.", "r²SCAN+rVV10": 0.1, "rev-vdW-DF2": 0.01}, {"member": "Ta on Ta(110)", "note": "Its own record lists a doubt.", "r²SCAN+rVV10": -0.34, "rev-vdW-DF2": -0.46, "RPBE": -0.36}, {"member": "Ti on Ti(0001)", "note": "Its own record lists a doubt.", "r²SCAN+rVV10": 0.2, "rev-vdW-DF2": 0.18, "RPBE": 0.03}, {"member": "W on W(110)", "RPBE": -0.09}]}, {"quantity": "the desorption energy of the lowest adsorbed product found, in eV", "methods_and_checks": [{"for": ["Al on Al(111)", "Al on RuAl(110)", "Au on Au(111)", "Cu on Cu(100)", "Cu on Cu(111)", "Ir on Ir(111)", "Mo on Mo(110)", "Nb on Nb(110)", "Ni on NiAl(110)", "Pt on Pt(111)", "Re on Re(0001)", "Ru on Ru(0001)", "Ru on RuAl(110)", "Ta on Ta(110)", "W on W(110)"], "about": "Plane-wave PAW DFT on slabs in the DFT code, with no zero-point terms. A learned potential proposed the structures, r²SCAN+rVV10 converged them, and any other method is a single point on those. This sort of step hasn't been checked against measurements. In a related check of 14 measured bonds of H, O, Cl and I atoms to metals, r²SCAN+rVV10 overbound by a mean 12% (28% in the four with a halogen), where RPBE erred by 5%. RPBE has no dispersion term, so can put a state that dispersion binds, as it does a large adsorbed molecule, far too high. The methods' agreement is therefore also counted without it."}, {"for": ["Co on Co(0001)", "Pd on Pd(111)", "Rh on Rh(111)", "Ru on Ru(10-10)", "Ti on Ti(0001)"], "about": "Plane-wave PAW DFT on slabs in the DFT code, with no zero-point terms. A learned potential proposed the structures, r²SCAN+rVV10 converged them, and any other method is a single point on those. This sort of step hasn't been checked against measurements. In a related check of 14 measured bonds of H, O, Cl and I atoms to metals, r²SCAN+rVV10 overbound by a mean 12% (28% in the four with a halogen), where RPBE erred by 5%. The methods' agreement is therefore also counted without them."}], "members": [{"member": "Al on Al(111)", "note": "Its own record lists a doubt.", "r²SCAN+rVV10": 2.28, "rev-vdW-DF2": 2.12, "RPBE": 1.7}, {"member": "Al on RuAl(110)", "note": "Its own record lists a doubt.", "r²SCAN+rVV10": 3.41, "rev-vdW-DF2": 3.17, "RPBE": 2.59}, {"member": "Au on Au(111)", "note": "Its own record lists a doubt.", "r²SCAN+rVV10": 2.94, "rev-vdW-DF2": 2.44, "RPBE": 1.48}, {"member": "Co on Co(0001)", "note": "Its own record lists a doubt.", "r²SCAN+rVV10": 2.69, "rev-vdW-DF2": 2.68, "RPBE": 1.68}, {"member": "Cu on Cu(100)", "note": "Its own record lists a doubt.", "r²SCAN+rVV10": 3.46, "rev-vdW-DF2": 3.01, "RPBE": 2.19}, {"member": "Cu on Cu(111)", "note": "Its own record lists a doubt.", "r²SCAN+rVV10": 3.16, "rev-vdW-DF2": 2.76, "RPBE": 1.88}, {"member": "Ir on Ir(111)", "note": "Its own record lists a doubt.", "r²SCAN+rVV10": 3.94, "rev-vdW-DF2": 4.03, "RPBE": 3.03}, {"member": "Mo on Mo(110)", "note": "Its own record lists a doubt.", "r²SCAN+rVV10": 5.2, "rev-vdW-DF2": 5.48, "RPBE": 4.21}, {"member": "Nb on Nb(110)", "note": "Its own record lists a doubt.", "r²SCAN+rVV10": 4.6, "rev-vdW-DF2": 4.59, "RPBE": 3.54}, {"member": "Ni on NiAl(110)", "note": "Its own record lists a doubt.", "r²SCAN+rVV10": 3.72, "rev-vdW-DF2": 3.71, "RPBE": 2.78}, {"member": "Pd on Pd(111)", "note": "Its own record lists a doubt.", "r²SCAN+rVV10": 3.54, "rev-vdW-DF2": 3.06, "RPBE": 1.93}, {"member": "Pt on Pt(111)", "note": "Its own record lists a doubt. r²SCAN+rVV10 chose that product, and in RPBE the path's end is lower.", "r²SCAN+rVV10": 3.02, "rev-vdW-DF2": 2.65, "RPBE": 1.48}, {"member": "Re on Re(0001)", "note": "Its own record lists a doubt.", "r²SCAN+rVV10": 5.68, "rev-vdW-DF2": 5.9, "RPBE": 4.66}, {"member": "Rh on Rh(111)", "note": "Its own record lists a doubt.", "r²SCAN+rVV10": 3.57, "rev-vdW-DF2": 3.32, "RPBE": 2.1}, {"member": "Ru on Ru(0001)", "note": "Its own record lists a doubt. r²SCAN+rVV10 chose that product, and in rev-vdW-DF2 and RPBE the path's end is lower.", "r²SCAN+rVV10": 3.98, "rev-vdW-DF2": 4.1, "RPBE": 2.74}, {"member": "Ru on Ru(10-10)", "note": "Its own record lists a doubt.", "r²SCAN+rVV10": 4.6, "rev-vdW-DF2": 4.96, "RPBE": 3.58}, {"member": "Ru on RuAl(110)", "note": "Its own record lists a doubt.", "r²SCAN+rVV10": 4.44, "rev-vdW-DF2": 4.78, "RPBE": 3.4}, {"member": "Ta on Ta(110)", "note": "Its own record lists a doubt.", "r²SCAN+rVV10": 5.32, "rev-vdW-DF2": 5.16, "RPBE": 4.14}, {"member": "Ti on Ti(0001)", "note": "Its own record lists a doubt.", "r²SCAN+rVV10": 4.07, "rev-vdW-DF2": 4.3, "RPBE": 3.24}, {"member": "W on W(110)", "r²SCAN+rVV10": 6.52, "rev-vdW-DF2": 6.21, "RPBE": 5.22}], "agreement": {"margin": 0.03, "all methods but RPBE": {"on_each_member's_sign": {"agree": 20, "disagree": 0}, "on_each_pair's_order": {"agree": 182, "disagree": 5, "too_close_to_tell": 3}}, "all methods": {"on_each_member's_sign": {"agree": 20, "disagree": 0}, "on_each_pair's_order": {"agree": 173, "disagree": 13, "too_close_to_tell": 4}}, "rev-vdW-DF2 against r²SCAN+rVV10": {"on_each_member's_sign": {"agree": 20, "disagree": 0}, "on_each_pair's_order": {"agree": 182, "disagree": 5, "too_close_to_tell": 3}, "mean_difference": -0.0855, "mean_absolute_difference_as_percent_of_the_mean_size": 6.2, "mean_absolute_difference_in_changes_between_members_as_percent_of_their_mean_size": 27.4}, "RPBE against r²SCAN+rVV10": {"on_each_member's_sign": {"agree": 20, "disagree": 0}, "on_each_pair's_order": {"agree": 174, "disagree": 12, "too_close_to_tell": 4}, "mean_difference": -1.13, "mean_absolute_difference_as_percent_of_the_mean_size": 28.2, "mean_absolute_difference_in_changes_between_members_as_percent_of_their_mean_size": 25.1}}}, {"quantity": "the reaction energy, to the product in the gas, in eV", "methods_and_checks": [{"for": ["Al on Al(111)", "Al on RuAl(110)", "Au on Au(111)", "Cu on Cu(100)", "Cu on Cu(111)", "Ir on Ir(111)", "Mo on Mo(110)", "Nb on Nb(110)", "Ni on NiAl(110)", "Pt on Pt(111)", "Re on Re(0001)", "Ru on Ru(0001)", "Ru on RuAl(110)", "Ta on Ta(110)", "W on W(110)"], "about": "Plane-wave PAW DFT on slabs in the DFT code, with no zero-point terms. A learned potential proposed the structures, r²SCAN+rVV10 converged them, and any other method is a single point on those. This sort of step hasn't been checked against measurements. In a related check of 14 measured bonds of H, O, Cl and I atoms to metals, r²SCAN+rVV10 overbound by a mean 12% (28% in the four with a halogen), where RPBE erred by 5%. RPBE has no dispersion term, so can put a state that dispersion binds, as it does a large adsorbed molecule, far too high. The methods' agreement is therefore also counted without it."}, {"for": ["Co on Co(0001)", "Pd on Pd(111)", "Rh on Rh(111)", "Ru on Ru(10-10)", "Ti on Ti(0001)"], "about": "Plane-wave PAW DFT on slabs in the DFT code, with no zero-point terms. A learned potential proposed the structures, r²SCAN+rVV10 converged them, and any other method is a single point on those. This sort of step hasn't been checked against measurements. In a related check of 14 measured bonds of H, O, Cl and I atoms to metals, r²SCAN+rVV10 overbound by a mean 12% (28% in the four with a halogen), where RPBE erred by 5%. The methods' agreement is therefore also counted without them."}], "members": [{"member": "Al on Al(111)", "note": "Its own record lists a doubt. It counts from a form of the surface 0.14 eV below the prepared one.", "r²SCAN+rVV10": 1.71, "rev-vdW-DF2": 1.63, "RPBE": 1.29}, {"member": "Al on RuAl(110)", "note": "Its own record lists a doubt.", "r²SCAN+rVV10": 3.07, "rev-vdW-DF2": 2.71, "RPBE": 2.06}, {"member": "Au on Au(111)", "note": "Its own record lists a doubt.", "r²SCAN+rVV10": 2.55, "rev-vdW-DF2": 2.02, "RPBE": 1.07}, {"member": "Co on Co(0001)", "note": "Its own record lists a doubt. It counts from a form of the surface 0.19 eV below the prepared one.", "r²SCAN+rVV10": 2.98, "rev-vdW-DF2": 2.64, "RPBE": 1.78}, {"member": "Cu on Cu(100)", "note": "Its own record lists a doubt.", "r²SCAN+rVV10": 3.34, "rev-vdW-DF2": 2.84, "RPBE": 1.93}, {"member": "Cu on Cu(111)", "note": "Its own record lists a doubt.", "r²SCAN+rVV10": 2.84, "rev-vdW-DF2": 2.39, "RPBE": 1.44}, {"member": "Ir on Ir(111)", "note": "Its own record lists a doubt.", "r²SCAN+rVV10": 4.32, "rev-vdW-DF2": 4.36, "RPBE": 3.22}, {"member": "Mo on Mo(110)", "note": "Its own record lists a doubt.", "r²SCAN+rVV10": 5.03, "rev-vdW-DF2": 5.26, "RPBE": 4.13}, {"member": "Nb on Nb(110)", "note": "Its own record lists a doubt.", "r²SCAN+rVV10": 4.35, "rev-vdW-DF2": 4.18, "RPBE": 3.06}, {"member": "Ni on NiAl(110)", "note": "Its own record lists a doubt.", "r²SCAN+rVV10": 3.31, "rev-vdW-DF2": 3.64, "RPBE": 2.71}, {"member": "Pd on Pd(111)", "note": "Its own record lists a doubt.", "r²SCAN+rVV10": 2.83, "rev-vdW-DF2": 2.27, "RPBE": 1.11}, {"member": "Pt on Pt(111)", "note": "Its own record lists a doubt.", "r²SCAN+rVV10": 2.89, "rev-vdW-DF2": 2.66, "RPBE": 1.71}, {"member": "Re on Re(0001)", "note": "Its own record lists a doubt.", "r²SCAN+rVV10": 5.66, "rev-vdW-DF2": 5.77, "RPBE": 4.44}, {"member": "Rh on Rh(111)", "note": "Its own record lists a doubt.", "r²SCAN+rVV10": 3.2, "rev-vdW-DF2": 3.08, "RPBE": 1.96}, {"member": "Ru on Ru(0001)", "note": "Its own record lists a doubt.", "r²SCAN+rVV10": 4.26, "rev-vdW-DF2": 4.57, "RPBE": 3.31}, {"member": "Ru on Ru(10-10)", "note": "Its own record lists a doubt.", "r²SCAN+rVV10": 4.94, "rev-vdW-DF2": 5.42, "RPBE": 4.24}, {"member": "Ru on RuAl(110)", "note": "Its own record lists a doubt.", "r²SCAN+rVV10": 4.54, "rev-vdW-DF2": 4.8, "RPBE": 3.55}, {"member": "Ta on Ta(110)", "note": "Its own record lists a doubt.", "r²SCAN+rVV10": 4.98, "rev-vdW-DF2": 4.7, "RPBE": 3.79}, {"member": "Ti on Ti(0001)", "note": "Its own record lists a doubt.", "r²SCAN+rVV10": 4.27, "rev-vdW-DF2": 4.48, "RPBE": 3.27}, {"member": "W on W(110)", "r²SCAN+rVV10": 6.29, "rev-vdW-DF2": 5.97, "RPBE": 5.13}], "agreement": {"margin": 0.03, "all methods but RPBE": {"on_each_member's_sign": {"agree": 20, "disagree": 0}, "on_each_pair's_order": {"agree": 177, "disagree": 8, "too_close_to_tell": 5}}, "all methods": {"on_each_member's_sign": {"agree": 20, "disagree": 0}, "on_each_pair's_order": {"agree": 173, "disagree": 12, "too_close_to_tell": 5}}, "rev-vdW-DF2 against r²SCAN+rVV10": {"on_each_member's_sign": {"agree": 20, "disagree": 0}, "on_each_pair's_order": {"agree": 177, "disagree": 8, "too_close_to_tell": 5}, "mean_difference": -0.0985, "mean_absolute_difference_as_percent_of_the_mean_size": 7.6, "mean_absolute_difference_in_changes_between_members_as_percent_of_their_mean_size": 28.3}, "RPBE against r²SCAN+rVV10": {"on_each_member's_sign": {"agree": 20, "disagree": 0}, "on_each_pair's_order": {"agree": 175, "disagree": 10, "too_close_to_tell": 5}, "mean_difference": -1.11, "mean_absolute_difference_as_percent_of_the_mean_size": 28.6, "mean_absolute_difference_in_changes_between_members_as_percent_of_their_mean_size": 25.7}}}]}